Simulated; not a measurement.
{"material": "Pd(111) on NaF(110) (rock salt structure)", "family": "metal films on oxides and halides", "design": {"metal": "Pd(111)", "substrate": "NaF(110)"}, "interface": "Pd(111) on NaF(110) (rock salt structure)", "metal_structure": "fcc", "model": "A clean film on a clean face, at 0 K. It is strained to a common cell with at least six of its atoms to a layer, and never to a smaller one or a multiple of that, even where the two lattices match, so it usually meets the face at many different sites. The work of adhesion is the work to part them, or twice the metal's surface energy if that is less. The contact angle follows from it by the Young–Dupré equation.", "method": "r²SCAN+rVV10 with PAW at 450 eV, in the DFT code. The learned potential PET-MAD searched for the face's reconstruction and the film's placing, and DFT relaxed the lowest that it found, with the ceramic's lower half held and the film's outer layers rigid. There is no dipole correction. Each material's crystal and surface energy, and an insulator's band edges, were calculated once beforehand, and aren't among this design's timed runs.", "check_against_measurements": {"summary": "The work of adhesion was compared with published wetting, mostly read at second hand (Harding 1970, Ogino 1973, Li 1992, Gladkikh 2015, and others). Nearly all is of liquid drops, whose works were divided by 0.78, the median ratio of the liquids' measured tensions to the calculated surface energies. On 46 pairs, changes were 0.73 J/m² off, against 0.84 for predicting none, but changes of substrate alone were no better than predicting none, and Fe, Co and Ni on silica came out about 1 J/m² too low. So the least change is supported only for a change of metal. A single contact angle, fitted to all pairs, does better, at 0.60. Pairs that reacted in the laboratory were left out, though some are allowed here, such as Ti on MgO. The angle was not scored, and the height and the barrier are unchecked. Three pairs that were found later, on Y₂O₃ and BaTiO₃, were missed by 0.4 to 0.6 J/m², and leave those figures nearly as they are. Only 16 of the listed crystals were compared, so the rest are unchecked, as are films of Sb, Bi and compounds.", "properties": {"work of adhesion": {"bar": "missed, with an error in a change of 0.73 J/m² where at most 0.45 was allowed, and 73% of signs right where 80% were needed", "least_change_taken_as_resolved": "0.8 J/m²"}}, "failed": {"a work of adhesion's change between two substrates": "an error in a change of 0.68 J/m², against a bar of 0.45 and 0.60 for predicting no change"}}, "work_of_adhesion_J_per_m2": 0.65, "work_to_part_J_per_m2": 0.65, "work_to_part_before_sides_relax_J_per_m2": 0.7, "work_to_part_by_PET_MAD_J_per_m2": 0.46, "given_back_as_sides_relax_J_per_m2": {"film": 0.04, "ceramic": 0.01}, "contact_angle_degrees": 131, "metal_surface_energy_J_per_m2": 1.89, "ceramic_surface_energy_mean_of_both_faces_J_per_m2": 0.83, "first_layer_above_highest_ceramic_atom_angstrom": 2.52, "first_layer_to_nearest_ceramic_atom": {"Pd–F": {"least_angstrom": 2.41, "mean_angstrom": 3.12, "film_atoms": 14, "film_atoms_near_the_least": 5, "near_means_within_angstrom": 0.35}, "Pd–Na": {"least_angstrom": 2.79, "mean_angstrom": 3.2, "film_atoms": 14, "film_atoms_near_the_least": 7, "near_means_within_angstrom": 0.35}}, "in_the_top_angstrom_of_a_cell_of_the_bare_face": "1 F and 1 Na", "area_angstrom2": 88.6, "film_principal_strains": [0.0067, -0.041], "angle_as_laid_between_film_shortest_in_plane_bond_and_face_shortest_repeat_degrees": 0.0, "k_mesh": [6, 2, 1], "electron_barrier_with_HSE06_edges_eV": 4.31, "ceramic_HSE06_gap_on_its_mesh_eV": 8.73, "barrier_range_over_the_middle_atoms_eV": 0.22, "barrier_definition": "The bulk's HSE06 conduction edge, lined up on the electrostatic potential at the slab's middle atoms, less the slab's r²SCAN+rVV10 Fermi level. The range is the span of those atoms' line-ups. That span is between single sites of a thin, relaxed slab, and isn't the mean's error. In 173 test designs the innermost atoms alone moved the mean by at most about 0.25 eV.", "bulk_HSE06_and_r2SCAN_edges_seconds_on_16_CPUs": 4, "structure_relaxed_by_PET_MAD": {"cell_angstrom": [[0.0, 4.571, 0.0], [-19.392, 0.0, 0.0], [0.0, 0.0, 28.488]], "elements": ["F", "F", "F", "F", "F", "F", "Na", "Na", "Na", "Na", "Na", "Na", "F", "F", "F", "F", "F", "F", "Na", "Na", "Na", "Na", "Na", "Na", "F", "F", "F", "F", "F", "F", "Na", "Na", "Na", "Na", "Na", "Na", "F", "F", "F", "F", "F", "F", "Na", "Na", "Na", "Na", "Na", "Na", "F", "F", "F", "F", "F", "F", "Na", "Na", "Na", "Na", "Na", "Na", "F", "F", "F", "F", "F", "F", "Na", "Na", "Na", "Na", "Na", "Na", "Pd", "Pd", "Pd", "Pd", "Pd", "Pd", "Pd", "Pd", "Pd", "Pd", "Pd", "Pd", "Pd", "Pd", "Pd", "Pd", "Pd", "Pd", "Pd", "Pd", "Pd", "Pd", "Pd", "Pd", "Pd", "Pd", "Pd", "Pd", "Pd", "Pd", "Pd", "Pd", "Pd", "Pd", "Pd", "Pd", "Pd", "Pd", "Pd", "Pd", "Pd", "Pd", "Pd", "Pd", "Pd", "Pd", "Pd", "Pd", "Pd", "Pd", "Pd", "Pd", "Pd", "Pd", "Pd", "Pd"], "positions_angstrom": [[-16.16, 2.282, 5.5], [-12.928, 2.282, 5.5], [-9.696, 2.282, 5.5], [-6.464, 2.282, 5.5], [-3.232, 2.282, 5.5], [-0.0, 2.282, 5.5], [-16.159, 4.568, 5.534], [-12.927, 4.568, 5.534], [-9.695, 4.568, 5.534], [-6.463, 4.568, 5.534], [-3.231, 4.568, 5.534], [-19.391, 4.568, 5.534], [-14.543, 4.569, 7.065], [-11.311, 4.569, 7.065], [-8.079, 4.569, 7.065], [-4.847, 4.569, 7.065], [-1.615, 4.569, 7.065], [-17.775, 4.569, 7.065], [-14.544, 2.283, 7.053], [-11.312, 2.283, 7.053], [-8.08, 2.283, 7.053], [-4.848, 2.283, 7.053], [-1.616, 2.283, 7.053], [-17.776, 2.283, 7.053], [-16.16, 2.285, 8.72], [-12.928, 2.285, 8.72], [-9.696, 2.285, 8.72], [-6.464, 2.285, 8.72], [-3.232, 2.285, 8.72], [0.0, 2.285, 8.72], [-16.16, 0.0, 8.72], [-12.928, 0.0, 8.72], [-9.696, 0.0, 8.72], [-6.464, 0.0, 8.72], [-3.232, 0.0, 8.72], [0.0, 0.0, 8.72], [-14.546, 0.0, 10.371], [-11.295, -0.0, 10.372], [-8.059, -0.001, 10.362], [-4.844, -0.001, 10.353], [-1.631, -0.001, 10.358], [-17.795, -0.001, 10.368], [-14.545, 2.285, 10.333], [-11.303, 2.285, 10.327], [-8.068, 2.284, 10.317], [-4.846, 2.283, 10.312], [-1.625, 2.284, 10.314], [-17.787, 2.284, 10.322], [-16.198, 2.285, 11.986], [-12.903, 2.286, 11.991], [-9.645, 2.284, 11.982], [-6.432, 2.282, 11.975], [-3.246, 2.281, 11.973], [-0.044, 2.282, 11.978], [-16.198, -0.002, 12.022], [-12.906, -0.001, 12.032], [-9.641, -0.003, 12.011], [-6.428, -0.004, 11.999], [-3.25, -0.005, 11.996], [-0.052, -0.004, 12.006], [-14.575, 0.004, 13.583], [-11.197, 0.001, 13.63], [-7.971, -0.003, 13.647], [-4.829, -0.004, 13.645], [-1.699, -0.005, 13.645], [-17.903, -0.002, 13.643], [-14.556, 2.285, 13.483], [-11.264, 2.285, 13.501], [-8.024, 2.28, 13.515], [-4.836, 2.278, 13.534], [-1.657, 2.278, 13.52], [-17.83, 2.282, 13.505], [-8.97, 6.782, 16.234], [-7.574, 4.505, 15.998], [-11.727, 6.784, 16.279], [-10.355, 4.503, 16.021], [-14.465, 6.786, 16.287], [-13.099, 4.506, 16.103], [-17.205, 6.782, 16.264], [-15.828, 4.504, 16.082], [-19.973, 6.782, 16.222], [-18.584, 4.502, 16.007], [-22.769, 6.786, 16.2], [-21.374, 4.505, 15.997], [-25.573, 6.786, 16.205], [-24.17, 4.507, 16.003], [-8.932, 3.952, 18.394], [-7.543, 6.224, 18.486], [-11.696, 3.942, 18.439], [-10.31, 6.216, 18.507], [-14.472, 3.937, 18.457], [-13.084, 6.209, 18.524], [-17.244, 3.944, 18.424], [-15.86, 6.21, 18.52], [-20.008, 3.954, 18.386], [-18.631, 6.218, 18.499], [-22.779, 3.956, 18.379], [-21.397, 6.226, 18.481], [-25.555, 3.956, 18.38], [-24.166, 6.228, 18.476], [-8.929, 5.56, 20.741], [-7.544, 3.274, 20.741], [-11.7, 5.56, 20.741], [-10.314, 3.274, 20.741], [-14.47, 5.56, 20.741], [-13.085, 3.274, 20.741], [-17.24, 5.56, 20.741], [-15.855, 3.274, 20.741], [-20.01, 5.56, 20.741], [-18.625, 3.274, 20.741], [-22.78, 5.56, 20.741], [-21.395, 3.274, 20.741], [-25.551, 5.56, 20.741], [-24.166, 3.274, 20.741], [-8.929, 7.083, 22.988], [-7.544, 4.798, 22.988], [-11.7, 7.083, 22.988], [-10.314, 4.798, 22.988], [-14.47, 7.083, 22.988], [-13.085, 4.798, 22.988], [-17.24, 7.083, 22.988], [-15.855, 4.798, 22.988], [-20.01, 7.083, 22.988], [-18.625, 4.798, 22.988], [-22.78, 7.083, 22.988], [-21.395, 4.798, 22.988], [-25.551, 7.083, 22.988], [-24.166, 4.798, 22.988]]}, "structure_relaxed_by_DFT": {"cell_angstrom": [[0.0, 4.571, 0.0], [-19.392, 0.0, 0.0], [0.0, 0.0, 28.488]], "elements": ["F", "F", "F", "F", "F", "F", "Na", "Na", "Na", "Na", "Na", "Na", "F", "F", "F", "F", "F", "F", "Na", "Na", "Na", "Na", "Na", "Na", "F", "F", "F", "F", "F", "F", "Na", "Na", "Na", "Na", "Na", "Na", "F", "F", "F", "F", "F", "F", "Na", "Na", "Na", "Na", "Na", "Na", "F", "F", "F", "F", "F", "F", "Na", "Na", "Na", "Na", "Na", "Na", "F", "F", "F", "F", "F", "F", "Na", "Na", "Na", "Na", "Na", "Na", "Pd", "Pd", "Pd", "Pd", "Pd", "Pd", "Pd", "Pd", "Pd", "Pd", "Pd", "Pd", "Pd", "Pd", "Pd", "Pd", "Pd", "Pd", "Pd", "Pd", "Pd", "Pd", "Pd", "Pd", "Pd", "Pd", "Pd", "Pd", "Pd", "Pd", "Pd", "Pd", "Pd", "Pd", "Pd", "Pd", "Pd", "Pd", "Pd", "Pd", "Pd", "Pd", "Pd", "Pd", "Pd", "Pd", "Pd", "Pd", "Pd", "Pd", "Pd", "Pd", "Pd", "Pd", "Pd", "Pd"], "positions_angstrom": [[-16.16, 2.282, 5.5], [-12.928, 2.282, 5.5], [-9.696, 2.282, 5.5], [-6.464, 2.282, 5.5], [-3.232, 2.282, 5.5], [-0.0, 2.282, 5.5], [-16.159, 4.568, 5.534], [-12.927, 4.568, 5.534], [-9.695, 4.568, 5.534], [-6.463, 4.568, 5.534], [-3.231, 4.568, 5.534], [-19.391, 4.568, 5.534], [-14.543, 4.569, 7.065], [-11.311, 4.569, 7.065], [-8.079, 4.569, 7.065], [-4.847, 4.569, 7.065], [-1.615, 4.569, 7.065], [-17.775, 4.569, 7.065], [-14.544, 2.283, 7.053], [-11.312, 2.283, 7.053], [-8.08, 2.283, 7.053], [-4.848, 2.283, 7.053], [-1.616, 2.283, 7.053], [-17.776, 2.283, 7.053], [-16.16, 2.285, 8.72], [-12.928, 2.285, 8.72], [-9.696, 2.285, 8.72], [-6.464, 2.285, 8.72], [-3.232, 2.285, 8.72], [0.0, 2.285, 8.72], [-16.16, 0.0, 8.72], [-12.928, 0.0, 8.72], [-9.696, 0.0, 8.72], [-6.464, 0.0, 8.72], [-3.232, 0.0, 8.72], [0.0, 0.0, 8.72], [-14.55, 0.005, 10.347], [-11.293, 0.005, 10.349], [-8.059, 0.005, 10.348], [-4.845, 0.004, 10.344], [-1.634, 0.004, 10.346], [-17.8, 0.004, 10.351], [-14.546, 2.29, 10.33], [-11.302, 2.29, 10.325], [-8.068, 2.29, 10.317], [-4.846, 2.289, 10.314], [-1.627, 2.289, 10.315], [-17.788, 2.29, 10.322], [-16.201, 2.297, 11.962], [-12.906, 2.298, 11.958], [-9.642, 2.297, 11.96], [-6.434, 2.294, 11.96], [-3.249, 2.293, 11.958], [-0.052, 2.294, 11.959], [-16.2, 0.012, 12.012], [-12.906, 0.013, 12.013], [-9.645, 0.011, 12.003], [-6.435, 0.009, 11.996], [-3.25, 0.008, 11.994], [-0.053, 0.009, 12.0], [-14.562, 0.019, 13.505], [-11.234, 0.019, 13.543], [-7.993, 0.015, 13.593], [-4.835, 0.013, 13.599], [-1.688, 0.012, 13.596], [-17.88, 0.016, 13.57], [-14.553, 2.305, 13.462], [-11.264, 2.304, 13.478], [-8.025, 2.299, 13.51], [-4.839, 2.297, 13.525], [-1.662, 2.296, 13.516], [-17.837, 2.3, 13.489], [-8.978, 6.854, 16.201], [-7.591, 4.569, 16.006], [-11.731, 6.856, 16.237], [-10.366, 4.571, 16.04], [-14.463, 6.856, 16.248], [-13.1, 4.572, 16.093], [-17.199, 6.857, 16.228], [-15.826, 4.574, 16.086], [-19.965, 6.854, 16.189], [-18.571, 4.57, 16.02], [-22.767, 6.853, 16.17], [-21.361, 4.569, 16.004], [-25.579, 6.853, 16.174], [-24.174, 4.569, 16.003], [-8.928, 3.923, 18.397], [-7.545, 6.193, 18.43], [-11.696, 3.92, 18.428], [-10.313, 6.187, 18.451], [-14.471, 3.919, 18.438], [-13.084, 6.187, 18.471], [-17.246, 3.921, 18.419], [-15.857, 6.187, 18.468], [-20.011, 3.925, 18.386], [-18.628, 6.188, 18.443], [-22.781, 3.929, 18.374], [-21.396, 6.195, 18.425], [-25.553, 3.928, 18.376], [-24.166, 6.198, 18.421], [-8.93, 5.531, 20.703], [-7.545, 3.245, 20.703], [-11.7, 5.531, 20.703], [-10.315, 3.245, 20.703], [-14.47, 5.531, 20.703], [-13.085, 3.245, 20.703], [-17.241, 5.531, 20.703], [-15.856, 3.245, 20.703], [-20.011, 5.531, 20.703], [-18.626, 3.245, 20.703], [-22.781, 5.531, 20.703], [-21.396, 3.245, 20.703], [-25.551, 5.531, 20.703], [-24.166, 3.245, 20.703], [-8.93, 7.054, 22.95], [-7.545, 4.769, 22.95], [-11.7, 7.054, 22.95], [-10.315, 4.769, 22.95], [-14.47, 7.054, 22.95], [-13.085, 4.769, 22.95], [-17.24, 7.054, 22.95], [-15.855, 4.769, 22.95], [-20.011, 7.054, 22.95], [-18.626, 4.769, 22.95], [-22.781, 7.054, 22.95], [-21.396, 4.769, 22.95], [-25.551, 7.054, 22.95], [-24.166, 4.769, 22.95]]}, "run_times": ["search of a film's placings with PET-MAD (128 atoms): 95 s on 16 vCPUs (AMD EPYC).", "r²SCAN+rVV10 relaxation of a slab, 5 runs (56 to 128 atoms): 64 to 551 s each on 16 vCPUs (AMD EPYC, Intel Xeon).", "r²SCAN+rVV10 levels of a slab (128 atoms): 130 s on 16 vCPUs (AMD EPYC)."]}